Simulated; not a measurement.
{"what": "The least recoil energy that knocks Si off a surface, as in sputtering and in the ion step of plasma atomic layer etching", "surface": "bare Si(111), with adatoms and rest atoms (2×2)", "kick": "It's given to the Si atom, along the outward normal.", "series": "Other records change the material, its ending, the modifier, its coverage, the kicked atoms or the angle.", "method": "Born–Oppenheimer molecular dynamics in plane-wave PAW DFT, with r²SCAN in VASP, a cutoff of 400 eV and no dipole correction. It has a shifted 2×2 mesh, Gaussian smearing of 0.08 eV, whose free energy it follows, and the PAW files H and Si.", "search": "The kicked atoms are given one common velocity, and the rest start still, at 0 K. Velocity Verlet moves them on VASP's forces, with no thermostat and a time step that keeps each move under about 0.1 Å. As bonds stretch, the electrons are solved again from spin-polarised starts, and a lower state is taken. A trial near the threshold then goes back to about where that state became the lower. The energy that it still gains is added to the outward motion of the kicked atoms and their ligands. A trial ends once the leading atom has turned back, or has come clear, with whatever it carries, by 2.5 Å more than the covalent radii's sum and at least 4 Å, or by 0.8 Å less once it's over the whole slab and pulled by under 0.2 eV/Å. One that does neither in 1.6 ps or 700 steps, or that nears the slab's next image, counts as not leaving. One that is clear counts as leaving if it has energy to spare. That is its kinetic energy along the normal, less the binding that remains and the numerical drift of the total energy, of which a hot molecule, or one with atoms that weren't kicked, is charged only its rise's share. The binding comes from the slab and the fragment calculated apart, each neutral and as it stands. Kicks are tried until one that takes it off and one that doesn't lie within 6%. That assumes that a stronger kick never does less, which can fail where the atom runs into others or can take them with it. Where that seemed likely, a weaker kick was tried too.", "limits": "This is one site and one direction, and counts only the first flight. What leaves is taken to be neutral, and the electrons stay in their lowest state that was found. Their total spin is free to change, which a real flight may be too quick for, and would then cost more. There are no vibrations, which would spread the threshold, and no spin–orbit coupling, which would lower it for a heavy open-shell atom. It isn't the ion energy at which sputtering begins, since an ion passes on only part of its energy, and that has to be turned outwards.", "check_against_measurements": "Three thresholds in r²SCAN were checked against electron-beam damage. A threshold's largest part is the energy to free an atom, which was checked by 24 elements' cohesive energies, without zero-point or spin–orbit terms. In r²SCAN those are a mean of 0.36 eV (6%) off, and the differences between elements 0.51 eV (25%), of which 94% have the right sign. The three thresholds meet the marks that were set beforehand, but those differences miss theirs, of 20%, so a comparison between elemental solids is rough. Si's own cohesive energy is 4.67 eV, 0.2% over its sublimation enthalpy at 298 K (CODATA, 1989).", "slab": "H₁₂Si₇₅, over 154 Å². The slab was cut from the bulk crystal, with 3 bilayers, adatoms on T4 sites and an H-capped back. The lowest bilayer and its H are held. The (2×2) pattern is a model of the real face's larger 7×7 reconstruction. Its lattice is r²SCAN+rVV10's, from our DFT code. Its free atoms were relaxed in r²SCAN in VASP, to a largest force of 0.03 eV/Å.", "threshold_in_r²SCAN": {"eV": 7.44, "between_eV": [7.281, 7.681], "found": "where the spare energy vanishes, by interpolation", "the_Si_leaves_just_above_it_as": "Si", "ratio_to_the_frozen_removal_energy": 1.14}, "the_kicked_atoms": {"about": "In r²SCAN, before the kick. Bonds are judged by distance, up to 1.25 times the covalent radii's sum, but none is counted between a compound's cations, and only one for an H on a non-metal.", "kicked_mass_Da": 28.1, "depth_of_the_Si_under_the_highest_atom_Å": 0.7, "bonds_to_the_rest_Å": {"Si–Si": [2.35, 2.35, 2.35]}, "the_slab's_gap_on_these_k_points_eV": 0.8}, "frozen_removal_energy": {"about": "The energy to take the kicked atoms far away with every atom frozen, theirs and the slab's, as single points on the r²SCAN structure. The slab and the free atoms are each neutral, and each the lowest that a few starting spins led to. The other methods start from r²SCAN's electronic states, and only rVV10 has long-range dispersion. Nothing relaxes, so it's more than a desorption energy.", "eV": {"r²SCAN": 6.54, "r²SCAN+rVV10": 6.69, "PBEsol": 6.74, "RPBE": 5.97, "HSE06": 6.58}, "the_methods": "agree that it costs energy", "spread_eV": 0.77, "spread_%_of_r²SCAN's": 11.8, "moments_in_r²SCAN_μB": {"free Si": 2, "the slab that is left": 2.0}}, "trials_in_r²SCAN": [{"kick_eV": 7.281, "outcome": "Si comes clear, but would fall back", "after_fs": 167, "steps_calculated": 56, "highest_rise_Å": 3.12, "kinetic_energy_along_the_normal_eV": 0.0, "binding_that_remains_eV": 0.18, "spare_eV": -0.19, "gained_by_changes_of_spin_state_eV": 0.02, "drift_of_the_total_energy_%_of_the_kick": 0.1}, {"kick_eV": 7.681, "outcome": "Si leaves", "after_fs": 97, "steps_calculated": 41, "highest_rise_Å": 3.33, "kinetic_energy_along_the_normal_eV": 0.43, "binding_that_remains_eV": 0.14, "spare_eV": 0.28, "gained_by_changes_of_spin_state_eV": 0.01, "drift_of_the_total_energy_%_of_the_kick": 0.1}, {"kick_eV": 9.456, "outcome": "Si leaves", "after_fs": 65, "steps_calculated": 39, "highest_rise_Å": 3.48, "kinetic_energy_along_the_normal_eV": 2.42, "binding_that_remains_eV": 0.12, "spare_eV": 2.28, "gained_by_changes_of_spin_state_eV": 0.05, "drift_of_the_total_energy_%_of_the_kick": 0.1}], "the_slowest_flight_that_left": {"about": "In r²SCAN, after the kick of 7.681 eV. The rise, the kinetic energy and the pull are along the normal, for the centre of mass of the kicked atoms with any ligands that hung on them, less any that have broken away. Their moment is that within the PAW spheres, which hold only part of it.", "columns": ["fs", "rise_Å", "kinetic_energy_eV", "the_cell's_potential_energy_eV", "pull_back_eV_per_Å", "moment_μB"], "rows": [[7.55, 0.54, 6.79, 0.88, 3.09, 0.0], [16.0, 1.07, 4.76, 2.78, 4.17, 0.0], [24.59, 1.51, 2.98, 4.37, 3.83, 0.0], [38.27, 2.03, 1.57, 5.72, 1.97, 0.44], [57.26, 2.56, 0.81, 6.59, 0.95, 0.52], [80.94, 3.05, 0.5, 6.88, 0.37, 0.56]], "hardest_pull_eV_per_Å": 4.17, "at_a_rise_of_Å": 1.07, "as_Si_comes_clear": {"angle_from_the_normal_deg": 1, "kinetic_energy_of_its_sideways_motion_eV": 0.0, "kinetic_energy_of_the_slab_eV": 0.26, "largest_move_of_an_atom_of_the_slab_Å": 0.28}}, "least_energy_of_a_particle_that_could_give_the_kick": {"about": "By the kinematics of one elastic head-on collision, from the r²SCAN threshold. They hold only for one direct hit from behind the atom, as by an electron that has crossed a thin foil, and aren't thresholds for a plasma's ions.", "an_ion_eV": {"He": 17.0, "Ne": 7.65, "Ar": 7.68, "Kr": 9.9, "Xe": 12.8}, "an_electron_keV": 87.8}, "tests_of_the_method": {"The frozen removal energy in r²SCAN on a Γ-centred 3×3 mesh": {"eV": 6.54, "difference_eV": 0.0, "difference_%": 0.0}}, "structure": {"about": "In Å, with atoms counted from 0.", "cell": [[13.315, 0.0, 0.0], [-6.657, 11.531, 0.0], [0.0, 0.0, 23.7]], "symbols": ["Si", "Si", "Si", "Si", "Si", "Si", "Si", "Si", "Si", "Si", "Si", "Si", "Si", "Si", "Si", "Si", "Si", "Si", "Si", "Si", "Si", "Si", "Si", "Si", "Si", "Si", "Si", "Si", "Si", "Si", "Si", "Si", "Si", "Si", "Si", "Si", "Si", "Si", "Si", "Si", "Si", "Si", "Si", "Si", "Si", "Si", "Si", "Si", "Si", "Si", "Si", "Si", "Si", "Si", "Si", "Si", "Si", "Si", "Si", "Si", "Si", "Si", "Si", "Si", "Si", "Si", "Si", "Si", "Si", "Si", "Si", "Si", "Si", "Si", "Si", "H", "H", "H", "H", "H", "H", "H", "H", "H", "H", "H", "H"], "positions": [[2.219, 0.0, 3.497], [2.219, 3.844, 3.497], [-1.11, 5.766, 3.497], [-1.11, 9.609, 3.497], [5.548, 1.922, 3.497], [2.219, 7.687, 3.497], [8.877, 0.0, 3.497], [8.877, 3.844, 3.497], [5.548, 5.766, 3.497], [5.548, 9.609, 3.497], [-1.11, 1.922, 3.497], [-4.438, 7.687, 3.497], [0.0, 0.0, 4.282], [0.0, 3.844, 4.282], [-3.329, 5.766, 4.282], [-3.329, 9.609, 4.282], [3.329, 1.922, 4.282], [0.0, 7.687, 4.282], [6.658, 0.0, 4.282], [6.658, 3.844, 4.282], [3.329, 5.766, 4.282], [3.329, 9.609, 4.282], [9.986, 1.922, 4.282], [6.658, 7.687, 4.282], [-3.364, 9.671, 6.626], [3.294, 1.863, 6.626], [0.001, 3.845, 6.666], [0.071, 7.688, 6.626], [6.658, 0.001, 6.666], [3.294, 5.827, 6.626], [3.294, 9.549, 6.626], [9.952, 1.984, 6.626], [6.729, 3.845, 6.625], [6.658, 7.688, 6.666], [0.071, 0.001, 6.626], [9.952, 5.706, 6.626], [7.76, 9.597, 7.516], [1.102, 1.936, 7.516], [-2.203, 3.845, 7.516], [-2.218, 7.689, 7.066], [4.454, 0.001, 7.516], [1.103, 5.753, 7.516], [1.102, 9.623, 7.516], [7.76, 1.909, 7.516], [4.44, 3.845, 7.066], [4.454, 7.688, 7.517], [11.096, 0.001, 7.066], [7.76, 5.78, 7.516], [-2.219, 7.688, 9.334], [4.296, 0.001, 9.92], [1.181, 1.8, 9.921], [1.181, 5.89, 9.921], [1.182, 9.486, 9.92], [4.436, 3.845, 9.334], [4.296, 7.688, 9.921], [11.097, 0.0, 9.334], [7.838, 2.046, 9.92], [7.838, 5.643, 9.92], [-5.476, 9.733, 9.921], [10.954, 3.845, 9.92], [-4.33, 7.688, 10.447], [2.219, 0.001, 11.028], [12.151, 1.829, 10.447], [-1.163, 5.86, 10.447], [-1.163, 9.516, 10.447], [2.327, 3.844, 10.447], [2.219, 7.688, 11.03], [8.985, 0.0, 10.446], [5.494, 2.016, 10.447], [5.494, 5.672, 10.447], [5.494, 9.703, 10.447], [8.877, 3.844, 11.027], [-2.219, 7.688, 11.728], [4.44, 3.844, 11.729], [11.095, 0.001, 11.728], [2.221, 0.004, 2.0], [2.236, 3.848, 2.002], [-1.115, 5.782, 2.002], [-1.116, 9.598, 2.002], [5.542, 1.939, 2.002], [2.221, 7.691, 2.0], [8.894, 0.004, 2.002], [8.879, 3.847, 2.0], [5.541, 5.754, 2.002], [5.542, 9.626, 2.002], [12.199, 1.91, 2.002], [-4.421, 7.691, 2.002]], "held_atoms": [0, 1, 2, 3, 4, 5, 6, 7, 8, 9, 10, 11, 12, 13, 14, 15, 16, 17, 18, 19, 20, 21, 22, 23, 75, 76, 77, 78, 79, 80, 81, 82, 83, 84, 85, 86], "kicked_atoms": [61], "direction_of_the_kick": [0, 0, 1], "moves_of_over_0.2_Å_by_the_end_of_the_trial_at_7.681_eV": {"Si 36": [0.03, 0.05, 0.27], "Si 37": [0.03, -0.05, 0.27], "Si 40": [-0.06, 0.0, 0.27], "Si 49": [-0.19, 0.0, 0.21], "Si 50": [0.1, -0.16, 0.21], "Si 58": [0.09, 0.16, 0.21], "Si 61": [-0.01, 0.0, 3.33]}}, "run_times": ["r²SCAN relaxation in VASP (87 atoms): 392 s on 32 vCPUs (AMD EPYC).", "single point in VASP (r²SCAN), 7 runs (86 to 87 atoms): 133 to 1,349 s each on 32 vCPUs (AMD EPYC, Intel Xeon).", "single points of a free atom or molecule in VASP, in several spin states (r²SCAN) (1 atoms): 33 s on 16 vCPUs (AMD EPYC).", "a leg of a r²SCAN trajectory in VASP, 8 runs (87 atoms): 1,143 to 5,237 s each on 32 vCPUs (AMD EPYC).", "single points in VASP (r²SCAN, r²SCAN+rVV10, PBEsol, RPBE), 2 runs (86 to 87 atoms): 216 to 613 s each on 32 vCPUs (AMD EPYC).", "single points of a free atom or molecule in VASP, in several spin states (r²SCAN, r²SCAN+rVV10, PBEsol, RPBE) (1 atoms): 51 s on 16 vCPUs (AMD EPYC).", "r²SCAN single point in VASP, with Bader's charges by critic2 (87 atoms): 203 s on 32 vCPUs (AMD EPYC).", "single points in VASP (r²SCAN, HSE06), 2 runs (86 to 87 atoms): 2,081 to 4,579 s each on 32 vCPUs (Intel Xeon).", "single points of a free atom or molecule in VASP, in several spin states (r²SCAN, HSE06) (1 atoms): 46 s on 16 vCPUs (AMD EPYC)."]}